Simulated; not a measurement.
{"material": "amorphous Si₈₁B₁₉ oxynitride with 7% N", "family": "silicate glasses and oxynitrides", "design": {"base": "Si", "second": "B", "second_percent": 19, "third": null, "third_percent": 0, "fourth": null, "fourth_percent": 0, "nitrogen": 7}, "nominal_atomic_percent": {"B": 6.69, "N": 4.54, "O": 60.26, "Si": 28.52}, "method": "One cell of this glass, which learned potentials quenched from the melt and DFT then relaxed. One cell's values scatter about the glass's. Springs kept the hot anions from pairing. So fast a quench leaves more disorder than a real glass has, and the composition may really crystallise or unmix. VASP then calculated the cells in r²SCAN+rVV10 at one k-point, without spin. A cell counts as relaxed if no force is over 0.15 eV/Å. A learned potential proposes how the ions follow a strain or a field, and directions in which it slides are pinned. That can leave one cell's modulus a fifth too high. The moduli are Voigt's averages, an upper bound. Neighbours are counted within 1.32 times the cation's usual distance to its three nearest anions, and their means are over the cations. The mean bond length averages each kind of bond's median. The formation energy is from the elements' crystals and molecules, whose runs had their own cutoff and k-meshes, with no correction. The electrons' responses are plain r²SCAN's. The spectrum is of independent electrons on a finer mesh, with the empty bands raised by HSE06's shift. Tauc's line is fitted where α is 30,000 to 200,000 per cm, and no gap is given where it ends well below the cells' lowest transitions. The index is at 633 nm, from ε∞ in a finite field, with that spectrum's dispersion.", "check_against_measurements": {"summary": "Against measurements on dense films and bulk glasses of oxides and oxynitrides, this method's mean error, and its root-mean-square error in a change, were: density 1% low and 5% (45 cases); Young's modulus 18% low and 21% (29 cases); index 1% high and 3% (34 cases); dielectric constant κ 3% low and 37% (76 cases); Tauc gap 13% low and 23% (31 cases, and 1 with no value). Over amorphous materials of all sorts, they were 1% high and 2% for 50 bond lengths, and 1% high and 13% for 53 coordination numbers. No formation energy or thermal conductivity was compared.", "properties": {"density": {"bar": "met", "least_change_taken_as_resolved": "12%"}, "Young's modulus": {"bar": "missed, with an error in a change of 21% (23% among films), against a bar of 11% and 64% for predicting no change", "least_change_taken_as_resolved": "26%"}, "refractive index": {"bar": "missed, with an error in a change of 4.1% among films, against a bar of 3.5% and 19% for predicting no change", "least_change_taken_as_resolved": "7%"}, "dielectric constant κ": {"bar": "missed, with an error in a change of 37% (45% among films), against a bar of 15% and 90% for predicting no change", "least_change_taken_as_resolved": "57%"}, "Tauc gap": {"bar": "missed, with an error in a change of 23%, against a bar of 9% and 39% for predicting no change", "least_change_taken_as_resolved": "26%"}, "mean bond length": {"bar": "missed, with an error in a change of 2.7% among films, against a bar of 2% and 22% for predicting no change", "least_change_taken_as_resolved": "4%"}, "mean coordination number": {"bar": "missed, with an error in a change of 13% (15% among films), against a bar of 10% and 69% for predicting no change", "least_change_taken_as_resolved": "17%"}}}, "caution": "Some of these results are doubtful; see the notes after them.", "atoms_in_the_cell": {"B": 6, "N": 4, "O": 59, "Si": 28}, "density_g_per_cm3": 2.147, "youngs_modulus_gpa": 56.042, "mean_coordination": 3.765, "mean_bond_length_angstrom": 1.591, "formation_energy_ev_per_atom": -2.709, "static_dielectric_constant": 3.855, "refractive_index": 1.485, "tauc_gap_ev": 5.876, "bulk_modulus_gpa": 30.947, "shear_modulus_gpa": 23.386, "electronic_dielectric_constant": 2.178, "hse06_gap_between_levels_at_gamma_ev": 5.238, "failures": [], "structure_from_the_learned_potential": {"cubic_cell_side_angstrom": 11.295, "positions_angstrom": {"B": [[1.812, 6.795, 6.049], [5.868, 10.823, 2.805], [7.71, 0.972, 2.491], [0.402, 6.541, 0.629], [3.632, 10.26, 4.626], [1.483, 10.001, 11.116]], "N": [[8.203, 5.258, 7.434], [10.64, 10.97, 8.09], [0.476, 9.739, 10.364], [0.184, 1.671, 2.213]], "O": [[0.873, 7.286, 5.187], [3.749, 9.189, 3.757], [3.321, 10.088, 5.921], [1.435, 9.158, 7.465], [8.35, 7.196, 1.998], [5.327, 7.319, 4.693], [4.699, 10.421, 10.419], [3.864, 3.81, 1.248], [2.535, 10.253, 0.568], [1.597, 5.655, 6.764], [1.891, 1.883, 4.555], [3.984, 5.384, 3.411], [9.168, 9.043, 9.221], [10.735, 3.037, 4.146], [10.86, 9.531, 5.653], [2.019, 2.818, 11.0], [5.355, 4.74, 5.544], [5.671, 7.693, 2.185], [6.302, 8.682, 9.242], [6.215, 5.009, 9.567], [2.987, 7.466, 6.283], [11.078, 5.417, 0.157], [8.641, 1.768, 3.082], [10.731, 3.067, 10.503], [4.035, 2.376, 6.091], [9.545, 9.584, 1.715], [3.873, 7.968, 10.47], [6.199, 9.782, 3.652], [1.058, 0.321, 6.51], [4.559, 3.023, 10.15], [9.642, 3.667, 1.606], [10.736, 6.045, 8.271], [1.845, 6.845, 9.079], [8.541, 3.059, 5.705], [9.558, 11.106, 10.705], [6.623, 5.719, 0.708], [4.02, 9.116, 8.159], [4.243, 4.35, 7.915], [10.741, 2.339, 6.828], [1.823, 3.873, 2.952], [3.672, 5.434, 10.275], [10.995, 7.44, 1.365], [6.501, 0.727, 3.056], [8.602, 4.531, 10.692], [10.095, 7.984, 3.725], [1.744, 6.767, 0.37], [1.267, 4.272, 8.962], [7.993, 6.965, 10.145], [3.872, 1.223, 0.591], [10.46, 4.837, 5.97], [4.148, 2.758, 3.563], [3.905, 0.256, 4.233], [0.985, 1.716, 8.877], [6.372, 3.061, 7.139], [6.65, 5.564, 3.337], [7.634, 9.392, 0.009], [9.666, 7.281, 6.216], [5.022, 10.555, 1.751], [7.972, 0.398, 1.283]], "Si": [[0.913, 2.989, 9.861], [9.697, 5.868, 7.018], [10.327, 10.192, 9.587], [1.022, 5.698, 8.283], [2.968, 8.923, 6.979], [4.054, 10.935, 0.513], [0.334, 10.194, 6.894], [7.362, 5.551, 10.566], [10.005, 4.196, 0.11], [5.208, 8.478, 3.543], [10.16, 3.302, 5.68], [3.439, 3.995, 2.781], [4.752, 9.026, 9.584], [7.781, 8.54, 9.924], [6.861, 6.564, 2.05], [5.324, 5.742, 4.275], [4.91, 3.618, 6.648], [10.698, 7.984, 5.194], [0.175, 1.133, 7.626], [7.689, 3.893, 6.789], [3.571, 2.715, 0.095], [0.984, 2.521, 3.376], [9.729, 8.039, 2.175], [3.505, 1.771, 4.67], [10.037, 2.398, 2.541], [4.695, 4.487, 9.475], [8.714, 10.444, 0.617], [2.776, 6.769, 10.404]]}}, "structure_relaxed_by_dft": {"cubic_cell_side_angstrom": 11.271, "positions_angstrom": {"B": [[1.809, 6.767, 6.031], [5.842, 10.804, 2.804], [7.676, 0.995, 2.501], [0.408, 6.528, 0.62], [3.621, 10.224, 4.604], [1.466, 9.991, 11.092]], "N": [[8.182, 5.244, 7.439], [10.624, 10.957, 8.075], [0.478, 9.676, 10.334], [0.153, 1.65, 2.21]], "O": [[0.865, 7.264, 5.177], [3.736, 9.15, 3.736], [3.298, 10.058, 5.897], [1.415, 9.129, 7.443], [8.329, 7.168, 1.979], [5.332, 7.301, 4.689], [4.673, 10.421, 10.39], [3.877, 3.826, 1.246], [2.514, 10.254, 0.578], [1.598, 5.622, 6.749], [1.887, 1.857, 4.529], [3.964, 5.381, 3.42], [9.155, 9.031, 9.199], [10.715, 3.039, 4.141], [10.837, 9.523, 5.621], [2.015, 2.823, 11.004], [5.351, 4.714, 5.534], [5.653, 7.662, 2.172], [6.29, 8.682, 9.214], [6.199, 5.001, 9.525], [2.985, 7.439, 6.27], [11.069, 5.404, 0.132], [8.594, 1.818, 3.082], [10.703, 3.047, 10.474], [4.025, 2.354, 6.078], [9.529, 9.558, 1.712], [3.874, 7.96, 10.45], [6.184, 9.757, 3.644], [1.068, 0.328, 6.491], [4.549, 3.011, 10.122], [9.628, 3.689, 1.602], [10.717, 6.03, 8.26], [1.85, 6.835, 9.054], [8.531, 3.04, 5.71], [9.555, 11.093, 10.689], [6.605, 5.684, 0.697], [4.001, 9.106, 8.141], [4.22, 4.337, 7.89], [10.746, 2.359, 6.83], [1.814, 3.853, 2.934], [3.666, 5.424, 10.254], [10.967, 7.414, 1.358], [6.461, 0.741, 3.053], [8.588, 4.521, 10.644], [10.06, 7.942, 3.718], [1.755, 6.757, 0.375], [1.271, 4.255, 8.951], [7.967, 6.959, 10.128], [3.868, 1.234, 0.616], [10.43, 4.845, 5.949], [4.138, 2.753, 3.553], [3.913, 0.243, 4.212], [1.016, 1.697, 8.871], [6.359, 3.04, 7.137], [6.636, 5.533, 3.327], [7.618, 9.388, 0.005], [9.644, 7.284, 6.224], [5.002, 10.523, 1.747], [7.972, 0.398, 1.314]], "Si": [[0.92, 2.973, 9.852], [9.668, 5.866, 7.014], [10.32, 10.171, 9.57], [1.027, 5.678, 8.268], [2.951, 8.9, 6.963], [4.037, 10.921, 0.519], [0.329, 10.18, 6.87], [7.345, 5.536, 10.527], [9.989, 4.193, 0.096], [5.199, 8.45, 3.531], [10.148, 3.304, 5.674], [3.431, 3.992, 2.776], [4.742, 9.023, 9.56], [7.767, 8.534, 9.898], [6.844, 6.531, 2.037], [5.316, 5.724, 4.273], [4.899, 3.597, 6.635], [10.67, 7.97, 5.182], [0.193, 1.135, 7.617], [7.674, 3.878, 6.793], [3.572, 2.721, 0.105], [0.978, 2.496, 3.355], [9.707, 8.013, 2.167], [3.502, 1.753, 4.651], [10.001, 2.41, 2.535], [4.681, 4.477, 9.446], [8.704, 10.431, 0.621], [2.777, 6.763, 10.381]]}}, "notes_on_the_results": {"known_limit": "Over the 6 cells of amorphous Si₈₁B₁₉ oxynitride with 7% N, 5 of the 40 B atoms have only two neighbours. The learned potential's fast quench often leaves such atoms, so boron's coordination here, and the properties that depend on it, needn't be a real glass's."}, "run_times": ["melt and quench on the learned potential PET-MAD-S 1.6 (with VASP's single points, to correct its pressure), 6 runs (97 to 102 atoms): 5,660 to 6,515 s each on 4 vCPUs (AMD EPYC).", "r²SCAN+rVV10 relaxation in VASP, 6 runs (97 to 102 atoms): 215 to 400 s each on 16 vCPUs (AMD EPYC, Intel Xeon).", "r²SCAN response to a field in VASP, 4 runs (97 to 102 atoms): 1,132 to 2,613 s each on 16 vCPUs (AMD EPYC, Intel Xeon).", "r²SCAN response to a field in VASP (again, by damped steps, as the Born charges had missed their sum rule), 2 runs (97 to 102 atoms): 902 to 3,112 s each on 16 vCPUs (AMD EPYC, Intel Xeon).", "r²SCAN+rVV10 force constants in VASP, 4 runs (97 to 102 atoms): 406 to 681 s each on 16 vCPUs (AMD EPYC, Intel Xeon).", "r²SCAN+rVV10 elastic constants in VASP, 6 runs (97 to 102 atoms): 675 to 1,366 s each on 16 vCPUs (AMD EPYC, Intel Xeon).", "HSE06 levels in VASP, 4 runs (97 to 102 atoms): 130 to 234 s each on 16 vCPUs (AMD EPYC, Intel Xeon).", "r²SCAN optical spectrum in VASP, 4 runs (97 to 102 atoms): 518 to 785 s each on 16 vCPUs (AMD EPYC, Intel Xeon)."]}